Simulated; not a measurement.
{"fragment": "CH3CH2CH", "formula": "C3H6", "face": "C54-TiSi₂(111)", "about": "Part of a network of reactions for the thermal atomic layer deposition of TiSi2 on itself. The slab was cut from the crystal at rev-vdW-DF2's lattice (a = 4.805, b = 8.267, c = 8.541 Å), and is 6.9 Å thick, with its lowest 42% of atoms held and Si outermost. In rev-vdW-DF2 it had the lowest surface energy of 26 endings of 9 low-index faces that aren't polar, each in its smallest cell, at chemical potentials midway between those of the film's equilibria with its two neighbouring solids. In rev-vdW-DF2's tests of this slab with Cl, CO and an adatom, a finer k-mesh than the energies' moved an energy of adsorption by up to 0.01 eV (1.1%), a wider cell (where the site was the same) by 0.006 eV (0.5%), and more held layers by 0.04 eV (3.5%), where the percentages are of those energies' mean size. The film is taken to be this form of the crystal, though it may grow in another, or be amorphous.", "method": "Plane-wave PAW DFT. rev-vdW-DF2 made the structures and vibrations, from starts that learned potentials proposed, and r²SCAN+rVV10, optB88-vdW and RPBE are single points on those structures. optB88-vdW is close kin to rev-vdW-DF2, so their agreement shows little, and RPBE has no dispersion, so it binds large fragments too weakly. A star marks what is adsorbed. Each fragment is alone in its cell on a clean face, where a film that grows is crowded and rough. Energies are electronic, with no zero-point energy unless they say so. The slab is Ti24Si48, with its lowest 30 atoms held, in a cell of 1.36 nm² by 25 Å, with a dipole correction. Its k-mesh is 2×2 shifted for structures and 3×3 for energies, which are extrapolated from a Gaussian smearing of 0.2 eV. Each energy had a search for lower electronic states. rev-vdW-DF2's also tested for a magnet, and the other methods have spin only where it found one. Free molecules and solids were relaxed in rev-vdW-DF2 too, in cells and meshes of their own, and each method has one cutoff for them and the slab. Atoms count as bonded within 1.22 times the sum of their covalent radii plus 0.1 Å, and hollows of different stacking aren't told apart. Wavenumbers are with the slab held still, so by the reduced mass the stretch of a bond to one of its atoms is too low, by up to about half where that atom is much the lighter.", "search": "The learned potential PET-MAD relaxed 112 starts, which were made by docking it at random sites. It then tried 64 changes to the lowest. Another learned potential relaxed 144 more starts. DFT relaxed 5 of the proposed structures.", "known_errors": ["Against 9 binding energies of H, O and small molecules on Ru, Rh and Ir, derived from measurements, the mean absolute error was 0.33 eV (29% of the mean size) in rev-vdW-DF2, 0.49 (43%) in r²SCAN+rVV10, 0.33 (29%) in optB88-vdW and 0.29 (25%) in RPBE. In rev-vdW-DF2, all of them were too strong. RPBE's error is mostly that of NH₃ and two alkanes, which it binds too weakly or not at all. In rev-vdW-DF2, 7 differences between them of over 0.2 eV (0.61 on average) were 25% off, and 100% had the right sign. So rev-vdW-DF2 missed our pass mark (0.2 eV and 25%, with differences under 50% off and 85% right in sign). Trends between faces are barely tested. No measured case had a halogen, a precursor or a large ligand, or was on Mo or a compound.", "A random 75 early fragments were searched again, about three times as hard and from another seed. In rev-vdW-DF2 that found a state over 0.1 eV lower (3% of a mean formation energy) in 6 of them, by at most 0.8 eV. The larger ones among them had had about 50 to 65 starts on PET-MAD, where later ones have 112."], "formation_energy_eV": {"reaction": "3 CH4(g) → CH3CH2CH* + 3 H2(g)", "rev-vdW-DF2": 2.02, "r²SCAN+rVV10": 2.29, "optB88-vdW": 2.02, "RPBE": 2.98, "range": "0.96 eV, 41% of their mean size (0.27 eV without RPBE)", "signs": "agree"}, "in_rev-vdW-DF2": {"bonded": "C to 2 Si and 1 Ti; H to 1 Ti", "bonds_to_the_slab_Å": {"C1–Si(s)": [1.89, 1.97], "C1–Ti(s)": [2.41], "H2–Ti(s)": [2.02]}, "own_bonds_Å": {"C1–H2": 1.14, "C1–C3": 1.54, "C3–H4": 1.1, "C3–H5": 1.1, "C3–C6": 1.53, "C6–H7": 1.1, "C6–H8": 1.1, "C6–H9": 1.1}, "bader_charge_e": -1.3, "bader_charges_e": {"C1": -1.35, "H2": -0.04, "C3": 0.08, "H4": 0.0, "H5": 0.0, "C6": 0.03, "H7": -0.01, "H8": 0.0, "H9": -0.01}, "work_function_eV": {"clean": 4.68, "with_it": 4.37}, "d_band_centre_of_the_bonded_atoms_when_clean_eV": 1.13, "largest_move_of_a_slab_atom_Å": 0.38, "wavenumbers_cm-1": "49 75 136 232 251 310 499 537 765 783 894 1030 1044 1057 1244 1286 1361 1392 1425 1444 1446 2492 2913 2931 2957 2995 3009", "poses_and_their_eV_above_it_on_the_structures_mesh": [["C to 2 Si and 1 Ti; H to 1 Ti", 0.0], ["C to 2 Si and 1 Ti; H to 1 Ti", 0.03], ["C to 1 Si and 1 Ti", 0.12], ["C to 1 Si and 1 Ti", 0.18]], "structure_Å": "C1 0.00 0.00 0.87; H2 -0.09 -1.13 1.01; C3 -0.38 0.55 2.26; H4 -1.44 0.30 2.45; H5 -0.32 1.65 2.23; C6 0.50 -0.01 3.37; H7 0.44 -1.11 3.41; H8 0.19 0.38 4.35; H9 1.55 0.27 3.21; Ti(s) 0.05 -1.56 -0.97; Si(s) -1.05 0.73 -0.62; Si(s) 1.63 0.53 0.08"}, "run_times": ["a search for a fragment's poses with the learned potential PET-MAD (81 atoms): 354 s on 16 vCPUs (AMD EPYC).", "relaxations with a learned potential, and not DFT (81 atoms): 23 s on one shared H100.", "rev-vdW-DF2 relaxation of a slab, 6 runs (72 to 81 atoms): 25 to 216 s each on 16 vCPUs (AMD EPYC).", "rev-vdW-DF2 single point on a slab, with a search for lower electronic states, 3 runs (72 to 81 atoms): 14 to 336 s each on 16 vCPUs (AMD EPYC).", "r²SCAN+rVV10 single point on a slab, with a search for lower electronic states, 2 runs (72 to 81 atoms): 85 to 110 s each on 16 vCPUs (AMD EPYC).", "optB88-vdW single point on a slab, with a search for lower electronic states, 2 runs (72 to 81 atoms): 27 to 58 s each on 16 vCPUs (AMD EPYC).", "RPBE single point on a slab, with a search for lower electronic states, 2 runs (72 to 81 atoms): 19 to 33 s each on 16 vCPUs (AMD EPYC).", "rev-vdW-DF2 force constants of an adsorbate by finite differences in the DFT code, 2 runs (81 atoms): 296 to 335 s each on 16 vCPUs (AMD EPYC)."]}